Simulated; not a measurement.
{"formula": "Ba6MgAg5", "space_group": "Cmmm", "property": "electric field gradients and quadrupole couplings", "method": {"name": "r²SCAN", "program": "dft", "known_error": "In our tests on 74 crystals, 83 quadrupole couplings of various elements lay typically 10% from the measured ones, and within 25% four times in five, though small ones can be far off."}, "notes": ["The gradients are for atoms at rest. Vzz is the tensor's principal value of largest size. A coupling is the size of eQVzz/h, for the isotope's tabulated quadrupole moment Q (Stone, IAEA, INDC(NDS)-0833, 2021). A site's number counts its element's sites in the structure's order."], "caution": "Some of these results are doubtful; see the notes after them.", "values": {"sites": {"Ba1": {"Vzz_1e21_V_per_m2": 1.73, "asymmetry": 0.2, "isotope": "137Ba", "quadrupole_coupling_size_MHz": 9.9, "highest_NQR_line_MHz": 4.98}, "Ba2": {"Vzz_1e21_V_per_m2": -0.89, "asymmetry": 0.32, "isotope": "137Ba", "quadrupole_coupling_size_MHz": 5.07, "highest_NQR_line_MHz": 2.58}, "Mg": {"Vzz_1e21_V_per_m2": 0.31, "asymmetry": 0.96, "Vzz_axis": "along c", "isotope": "25Mg", "quadrupole_coupling_size_MHz": 1.51, "highest_NQR_line_MHz": 0.401}, "Ag1": {"Vzz_1e21_V_per_m2": 4.11, "asymmetry": 0.83}, "Ag2": {"Vzz_1e21_V_per_m2": 2.34, "asymmetry": 0.63}, "Ag3": {"Vzz_1e21_V_per_m2": 1.11, "asymmetry": 0.51}}}, "structure": {"cell": {"a": 5.819, "b": 17.557, "c": 8.254}, "sites": [["Ba", "4k", 0, 0, 0.2631], ["Ba", "8n", 0, 0.3285, 0.2511], ["Mg", "2b", 0.5, 0, 0], ["Ag", "2c", 0.5, 0, 0.5], ["Ag", "4i", 0, 0.1528, 0], ["Ag", "4j", 0, 0.1681, 0.5]], "relaxed_in": "r²SCAN", "starting_structure": "a calculated one from the Alexandria database"}, "ground_state": {"method": "r²SCAN", "program": "dft", "energy_above_hull_meV_per_atom": 55, "magnetic_order": "none"}, "notes_on_the_results": {"notes": ["At Mg, a coarser mesh of k-points changes the gradient by 6%.", "At Ba1, Ba2, Ag1, Ag2 and Ag3, a coarser mesh of k-points may change the gradient by up to a quarter, or by 0.04 × 10²¹ V/m² where it is small.", "Where the asymmetry is near 1, Vzz's sign and axis say little."]}, "run_times": {"this_property": ["r²SCAN single point with electric field gradients (12 atoms, 480 k-points): 25 s on 16 vCPUs (AMD EPYC).", "r²SCAN single point with electric field gradients (12 atoms, 192 k-points): 60 s on 4 vCPUs (AMD EPYC).", "Together these used 11 vCPU-minutes."]}}